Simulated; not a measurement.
{"formula": "K2PtS15", "space_group": "Cc", "property": "electric field gradients and quadrupole couplings", "method": {"name": "r²SCAN+rVV10", "program": "dft", "known_error": "In our tests on 74 crystals, 83 quadrupole couplings of various elements lay typically 10% from the measured ones, and within 25% four times in five, though small ones can be far off."}, "notes": ["The gradients are for atoms at rest. Vzz is the tensor's principal value of largest size. A coupling is the size of eQVzz/h, for the isotope's tabulated quadrupole moment Q (Stone, IAEA, INDC(NDS)-0833, 2021). A site's number counts its element's sites in the structure's order.", "Spin–orbit coupling is left out, which can move the gradients at and beside Pt. In our tests it moved some heavy elements' by next to nothing, and Bi's in Bi₂Se₃ by over half.", "The remaining notes are on the crystal's structure and ground state.", "The gap in r²SCAN+rVV10 is typically 20 to 30% too narrow, by our tests."], "caution": "Some of these results are doubtful; see the notes after them.", "values": {"sites": {"K1": {"Vzz_1e21_V_per_m2": 2.15, "asymmetry": 0.19, "Vzz_axis": "at 85° to its shortest bond (to S)", "isotope": "39K", "quadrupole_coupling_size_MHz": 3.13, "highest_NQR_line_MHz": 1.58}, "K2": {"Vzz_1e21_V_per_m2": 0.99, "asymmetry": 0.86, "Vzz_axis": "at 69° to its shortest bond (to S)", "isotope": "39K", "quadrupole_coupling_size_MHz": 1.44, "highest_NQR_line_MHz": 0.804}, "Pt": {"Vzz_1e21_V_per_m2": null}, "S1": {"Vzz_1e21_V_per_m2": -24.7, "asymmetry": 0.63, "isotope": "33S", "quadrupole_coupling_size_MHz": 41.4, "highest_NQR_line_MHz": 22.0}, "S2": {"Vzz_1e21_V_per_m2": -21.5, "asymmetry": 0.98, "isotope": "33S", "quadrupole_coupling_size_MHz": 36.0, "highest_NQR_line_MHz": 20.7}, "S3": {"Vzz_1e21_V_per_m2": -22.0, "asymmetry": 0.97, "isotope": "33S", "quadrupole_coupling_size_MHz": 37.0, "highest_NQR_line_MHz": 21.2}, "S4": {"Vzz_1e21_V_per_m2": 22.5, "asymmetry": 0.99, "isotope": "33S", "quadrupole_coupling_size_MHz": 37.7, "highest_NQR_line_MHz": 21.7}, "S5": {"Vzz_1e21_V_per_m2": -24.0, "asymmetry": 0.61, "isotope": "33S", "quadrupole_coupling_size_MHz": 40.2, "highest_NQR_line_MHz": 21.3}, "S6": {"Vzz_1e21_V_per_m2": -26.8, "asymmetry": 0.43, "isotope": "33S", "quadrupole_coupling_size_MHz": 44.9, "highest_NQR_line_MHz": 23.1}, "S7": {"Vzz_1e21_V_per_m2": -21.4, "asymmetry": 0.97, "isotope": "33S", "quadrupole_coupling_size_MHz": 35.9, "highest_NQR_line_MHz": 20.6}, "S8": {"Vzz_1e21_V_per_m2": 21.1, "asymmetry": 0.96, "isotope": "33S", "quadrupole_coupling_size_MHz": 35.4, "highest_NQR_line_MHz": 20.2}, "S9": {"Vzz_1e21_V_per_m2": -26.4, "asymmetry": 0.55, "isotope": "33S", "quadrupole_coupling_size_MHz": 44.4, "highest_NQR_line_MHz": 23.2}, "S10": {"Vzz_1e21_V_per_m2": -26.4, "asymmetry": 0.55, "isotope": "33S", "quadrupole_coupling_size_MHz": 44.3, "highest_NQR_line_MHz": 23.3}, "S11": {"Vzz_1e21_V_per_m2": 22.4, "asymmetry": 0.96, "isotope": "33S", "quadrupole_coupling_size_MHz": 37.6, "highest_NQR_line_MHz": 21.5}, "S12": {"Vzz_1e21_V_per_m2": -24.8, "asymmetry": 0.61, "isotope": "33S", "quadrupole_coupling_size_MHz": 41.6, "highest_NQR_line_MHz": 22.1}, "S13": {"Vzz_1e21_V_per_m2": -25.4, "asymmetry": 0.43, "isotope": "33S", "quadrupole_coupling_size_MHz": 42.6, "highest_NQR_line_MHz": 21.9}, "S14": {"Vzz_1e21_V_per_m2": -27.1, "asymmetry": 0.43, "isotope": "33S", "quadrupole_coupling_size_MHz": 45.5, "highest_NQR_line_MHz": 23.4}, "S15": {"Vzz_1e21_V_per_m2": -26.1, "asymmetry": 0.54, "isotope": "33S", "quadrupole_coupling_size_MHz": 43.8, "highest_NQR_line_MHz": 22.9}}}, "structure": {"cell": {"a": 14.998, "b": 9.765, "c": 12.235, "beta": 92.16}, "sites": [["K", "4a", 0, 0.0643, 0], ["K", "4a", 0.0979, 0.3386, 0.2425], ["Pt", "4a", 0.2224, 0.2869, 0.6036], ["S", "4a", 0.0706, 0.2897, 0.8238], ["S", "4a", 0.0912, 0.3996, 0.526], ["S", "4a", 0.1493, 0.0782, 0.6535], ["S", "4a", 0.1877, 0.376, 0.7815], ["S", "4a", 0.232, 0.0851, 0.1388], ["S", "4a", 0.2387, 0.124, 0.9714], ["S", "4a", 0.2444, 0.2074, 0.4208], ["S", "4a", 0.292, 0.4983, 0.5507], ["S", "4a", 0.3198, 0.035, 0.425], ["S", "4a", 0.3283, 0.4057, 0.1921], ["S", "4a", 0.3658, 0.1993, 0.6648], ["S", "4a", 0.3998, 0.3042, 0.8035], ["S", "4a", 0.4445, 0.4953, 0.7505], ["S", "4a", 0.4674, 0.1136, 0.2365], ["S", "4a", 0.4796, 0.1928, 0.0798]], "relaxed_in": "r²SCAN+rVV10", "starting_structure": "a calculated one from the Materials Project"}, "ground_state": {"method": "r²SCAN+rVV10", "program": "dft", "energy_above_hull_meV_per_atom": 15, "magnetic_order": "none"}, "notes_on_the_results": {"notes": ["In 10²¹ V/m², Vzz comes out as +1.44 (asymmetry 0.80) at Pt. That isn't given as a value, since it's what is left of large parts that cancel, on which our codes have disagreed.", "Where the asymmetry is near 1, Vzz's sign and axis say little."]}, "run_times": {"this_property": ["r²SCAN+rVV10 single point with electric field gradients (36 atoms, 48 k-points): 43 s on 16 vCPUs (AMD EPYC)."]}}